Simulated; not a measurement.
{"series": "The ions of RuHFₙ, in the gas", "what_changes": "the number of F ligands, n", "about": "These values are gathered from the members' own records, and the series may have further members that aren't given here. A pair of members is compared in the methods that have both. The methods disagree on it if two put it in opposite orders, each by more than any stated margin, and it's otherwise too close to tell if one is within that margin. Signs are counted likewise. A percentage is null where the mean size is within the margin. Agreement between methods doesn't show that they're right.", "quantities": [{"quantity": "the vertical ionisation energy, in eV", "methods_and_checks": ["Single points in PySCF, in a triple-zeta basis with diffuse functions (quadruple zeta for CCSD(T)), on ωB97X-D3(BJ) structures, with a shared spin–orbit shift and, unless the value is vertical, zero-point energy. A member may never have been made. The check that follows covers only the members that are marked as within it. On 24 measured vertical ionisation energies of transition metals' compounds (d⁰ and d¹⁰ halides and oxides, metallocenes and two carbonyls), ωB97M-V is off by a mean of 0.22 eV (2.3%), which passes the limit of 5% that was set beforehand, as do its trends."], "members": [{"member": "RuH", "note": "The lowest state of RuH⁺ at the neutral's structure differs from the neutral's by more than one electron's orbital, so a spectrum's first strong band may be another's.", "ωB97M-V": 8.24, "PBE0-D3(BJ)": 8.27, "r²SCAN-D4": 8.33, "B2GP-PLYP-D3(BJ)": 8.2, "CCSD(T)": 8.16}, {"member": "RuHF", "note": "In the reference determinant of B2GP-PLYP-D3(BJ), RuHF⁺ at the neutral's structure is a mixture of spins (⟨S²⟩ is 4.13, against 3.75 for a pure quartet), which makes B2GP-PLYP-D3(BJ) less sure. The triplet of RuHF lies too close to its quintet to be sure of its spin.", "ωB97M-V": 9.84, "PBE0-D3(BJ)": 9.91, "r²SCAN-D4": 9.85, "B2GP-PLYP-D3(BJ)": 10.04, "CCSD(T)": 10.03}, {"member": "RuHF2", "ωB97M-V": 10.87, "PBE0-D3(BJ)": 10.67, "r²SCAN-D4": 10.42, "B2GP-PLYP-D3(BJ)": 10.73, "CCSD(T)": 10.71}, {"member": "RuHF3", "note": "The methods disagree on the spin of RuHF3: the triplet is lower in PBE0-D3(BJ) and r²SCAN-D4, by up to 0.10 eV. The relaxed RuHF3 is taken as the singlet in every method.", "ωB97M-V": 10.9, "PBE0-D3(BJ)": 10.66, "r²SCAN-D4": 10.24, "B2GP-PLYP-D3(BJ)": 10.64, "CCSD(T)": 10.75}], "agreement": {"margin": 0.05, "all methods": {"on_each_member's_sign": {"agree": 4, "disagree": 0}, "on_each_pair's_order": {"agree": 5, "disagree": 0, "too_close_to_tell": 1}}, "PBE0-D3(BJ) against ωB97M-V": {"on_each_member's_sign": {"agree": 4, "disagree": 0}, "on_each_pair's_order": {"agree": 5, "disagree": 0, "too_close_to_tell": 1}, "mean_difference": -0.085, "mean_absolute_difference_as_percent_of_the_mean_size": 1.4, "mean_absolute_difference_in_changes_between_members_as_percent_of_their_mean_size": 12.9}, "r²SCAN-D4 against ωB97M-V": {"on_each_member's_sign": {"agree": 4, "disagree": 0}, "on_each_pair's_order": {"agree": 5, "disagree": 0, "too_close_to_tell": 1}, "mean_difference": -0.252, "mean_absolute_difference_as_percent_of_the_mean_size": 3.0, "mean_absolute_difference_in_changes_between_members_as_percent_of_their_mean_size": 30.1}, "B2GP-PLYP-D3(BJ) against ωB97M-V": {"on_each_member's_sign": {"agree": 4, "disagree": 0}, "on_each_pair's_order": {"agree": 5, "disagree": 0, "too_close_to_tell": 1}, "mean_difference": -0.06, "mean_absolute_difference_as_percent_of_the_mean_size": 1.6, "mean_absolute_difference_in_changes_between_members_as_percent_of_their_mean_size": 16.4}, "CCSD(T) against ωB97M-V": {"on_each_member's_sign": {"agree": 4, "disagree": 0}, "on_each_pair's_order": {"agree": 5, "disagree": 0, "too_close_to_tell": 1}, "mean_difference": -0.05, "mean_absolute_difference_as_percent_of_the_mean_size": 1.5, "mean_absolute_difference_in_changes_between_members_as_percent_of_their_mean_size": 12.4}}}, {"quantity": "the adiabatic ionisation energy, in eV", "methods_and_checks": ["Single points in PySCF, in a triple-zeta basis with diffuse functions (quadruple zeta for CCSD(T)), on ωB97X-D3(BJ) structures, with a shared spin–orbit shift and, unless the value is vertical, zero-point energy. A member may never have been made. Each ion has the lowest form that any start reached. Other isomers weren't searched for, and may lie lower. The check that follows covers only the members that are marked as within it. On 23 measured adiabatic ionisation energies of transition metals' compounds (small oxides, carbonyls, Cp compounds and three monofluorides), ωB97M-V is off by a mean of 0.22 eV (2.9%), which passes the limit of 5% that was set beforehand, as do its trends."], "members": [{"member": "RuH", "note": "The methods disagree on the spin of RuH⁺: the triplet is lower in ωB97M-V, by up to 0.20 eV. The relaxed RuH⁺ is taken as the quintet in every method.", "ωB97M-V": 8.23, "PBE0-D3(BJ)": 8.27, "r²SCAN-D4": 8.33, "B2GP-PLYP-D3(BJ)": 8.19, "CCSD(T)": 8.15}, {"member": "RuHF", "note": "The triplet of RuHF lies too close to its quintet to be sure of its spin.", "ωB97M-V": 8.9, "PBE0-D3(BJ)": 8.91, "r²SCAN-D4": 8.82, "B2GP-PLYP-D3(BJ)": 8.94, "CCSD(T)": 8.98}, {"member": "RuHF2", "ωB97M-V": 10.57, "PBE0-D3(BJ)": 10.54, "r²SCAN-D4": 10.33, "B2GP-PLYP-D3(BJ)": 10.57, "CCSD(T)": 10.65}, {"member": "RuHF3", "note": "The methods disagree on the spin of RuHF3: the triplet is lower in PBE0-D3(BJ) and r²SCAN-D4, by up to 0.10 eV. The relaxed RuHF3 is taken as the singlet in every method.", "ωB97M-V": 10.63, "PBE0-D3(BJ)": 10.39, "r²SCAN-D4": 10.06, "B2GP-PLYP-D3(BJ)": 10.41, "CCSD(T)": 10.53}], "agreement": {"margin": 0.05, "all methods": {"on_each_member's_sign": {"agree": 4, "disagree": 0}, "on_each_pair's_order": {"agree": 5, "disagree": 1}}, "PBE0-D3(BJ) against ωB97M-V": {"on_each_member's_sign": {"agree": 4, "disagree": 0}, "on_each_pair's_order": {"agree": 5, "disagree": 1}, "mean_difference": -0.055, "mean_absolute_difference_as_percent_of_the_mean_size": 0.8, "mean_absolute_difference_in_changes_between_members_as_percent_of_their_mean_size": 9.9}, "r²SCAN-D4 against ωB97M-V": {"on_each_member's_sign": {"agree": 4, "disagree": 0}, "on_each_pair's_order": {"agree": 5, "disagree": 1}, "mean_difference": -0.198, "mean_absolute_difference_as_percent_of_the_mean_size": 2.6, "mean_absolute_difference_in_changes_between_members_as_percent_of_their_mean_size": 24.5}, "B2GP-PLYP-D3(BJ) against ωB97M-V": {"on_each_member's_sign": {"agree": 4, "disagree": 0}, "on_each_pair's_order": {"agree": 5, "disagree": 1}, "mean_difference": -0.055, "mean_absolute_difference_as_percent_of_the_mean_size": 0.8, "mean_absolute_difference_in_changes_between_members_as_percent_of_their_mean_size": 9.2}, "CCSD(T) against ωB97M-V": {"on_each_member's_sign": {"agree": 4, "disagree": 0}, "on_each_pair's_order": {"agree": 5, "disagree": 1}, "mean_difference": -0.005, "mean_absolute_difference_as_percent_of_the_mean_size": 0.9, "mean_absolute_difference_in_changes_between_members_as_percent_of_their_mean_size": 7.9}}}, {"quantity": "the adiabatic electron affinity, in eV", "methods_and_checks": ["Single points in PySCF, in a triple-zeta basis with diffuse functions (quadruple zeta for CCSD(T)), on ωB97X-D3(BJ) structures, with a shared spin–orbit shift and, unless the value is vertical, zero-point energy. A member may never have been made. Each ion has the lowest form that any start reached. Other isomers weren't searched for, and may lie lower. The check that follows covers only the members that are marked as within it. On 36 measured adiabatic electron affinities of transition metals' compounds (mostly oxides and carbonyls, with only two halides), ωB97M-V is off by a mean of 0.20 eV (9.8%), which passes the limit of 12% that was set beforehand, as do its trends."], "members": [{"member": "RuH", "note": "In ωB97M-V, RuH⁻ is a mixture of spins (⟨S²⟩ is 2.32, against 2.00 for a pure triplet), and no energy is corrected for that.", "ωB97M-V": 0.66, "PBE0-D3(BJ)": 0.6, "r²SCAN-D4": 0.71, "B2GP-PLYP-D3(BJ)": 0.51, "CCSD(T)": 0.74}, {"member": "RuHF", "note": "The triplet of RuHF lies too close to its quintet to be sure of its spin.", "ωB97M-V": 1.96, "PBE0-D3(BJ)": 1.75, "r²SCAN-D4": 1.78, "B2GP-PLYP-D3(BJ)": 1.92, "CCSD(T)": 1.91}, {"member": "RuHF2", "ωB97M-V": 2.02, "PBE0-D3(BJ)": 1.85, "r²SCAN-D4": 1.82, "B2GP-PLYP-D3(BJ)": 1.95, "CCSD(T)": 2.0}, {"member": "RuHF3", "note": "The methods disagree on the spin of RuHF3: the triplet is lower in PBE0-D3(BJ) and r²SCAN-D4, by up to 0.10 eV. The relaxed RuHF3 is taken as the singlet in every method.", "ωB97M-V": 3.15, "PBE0-D3(BJ)": 3.17, "r²SCAN-D4": 3.18, "B2GP-PLYP-D3(BJ)": 3.19, "CCSD(T)": 3.28}], "agreement": {"margin": 0.05, "all methods": {"on_each_member's_sign": {"agree": 4, "disagree": 0}, "on_each_pair's_order": {"agree": 5, "disagree": 0, "too_close_to_tell": 1}}, "PBE0-D3(BJ) against ωB97M-V": {"on_each_member's_sign": {"agree": 4, "disagree": 0}, "on_each_pair's_order": {"agree": 6, "disagree": 0}, "mean_difference": -0.105, "mean_absolute_difference_as_percent_of_the_mean_size": 5.9, "mean_absolute_difference_in_changes_between_members_as_percent_of_their_mean_size": 10.6}, "r²SCAN-D4 against ωB97M-V": {"on_each_member's_sign": {"agree": 4, "disagree": 0}, "on_each_pair's_order": {"agree": 5, "disagree": 0, "too_close_to_tell": 1}, "mean_difference": -0.075, "mean_absolute_difference_as_percent_of_the_mean_size": 5.9, "mean_absolute_difference_in_changes_between_members_as_percent_of_their_mean_size": 12.7}, "B2GP-PLYP-D3(BJ) against ωB97M-V": {"on_each_member's_sign": {"agree": 4, "disagree": 0}, "on_each_pair's_order": {"agree": 5, "disagree": 0, "too_close_to_tell": 1}, "mean_difference": -0.055, "mean_absolute_difference_as_percent_of_the_mean_size": 3.9, "mean_absolute_difference_in_changes_between_members_as_percent_of_their_mean_size": 8.0}, "CCSD(T) against ωB97M-V": {"on_each_member's_sign": {"agree": 4, "disagree": 0}, "on_each_pair's_order": {"agree": 6, "disagree": 0}, "mean_difference": 0.035, "mean_absolute_difference_as_percent_of_the_mean_size": 3.6, "mean_absolute_difference_in_changes_between_members_as_percent_of_their_mean_size": 8.5}}}, {"quantity": "the peak of the total cross section for ionisation by electrons, in Å²", "methods_and_checks": ["The binary-encounter-Bethe (BEB) model, on PySCF's Hartree–Fock orbitals with its threshold moved to DFT's ionisation energy, or on G₀W₀'s levels from ωB97X-D3(BJ). Both have core potentials beyond Ne. On 1 measured peak cross section of a transition metal's compound, BEB on Hartree–Fock's levels is off by 0.30 Å² (2.0%), but that is too few to judge."], "members": [{"member": "RuH", "BEB on Hartree–Fock's levels": 6.95, "BEB on G₀W₀'s levels": 8.12}, {"member": "RuHF", "note": "The triplet of RuHF lies too close to its quintet to be sure of its spin.", "BEB on Hartree–Fock's levels": 5.95, "BEB on G₀W₀'s levels": 7.23}, {"member": "RuHF2", "BEB on Hartree–Fock's levels": 6.55, "BEB on G₀W₀'s levels": 8.13}, {"member": "RuHF3", "note": "The methods disagree on the spin of RuHF3: the triplet is lower in PBE0-D3(BJ) and r²SCAN-D4, by up to 0.10 eV. The relaxed RuHF3 is taken as the singlet in every method.", "BEB on Hartree–Fock's levels": 7.65, "BEB on G₀W₀'s levels": 9.04}], "agreement": {"BEB on G₀W₀'s levels against BEB on Hartree–Fock's levels": {"on_each_member's_sign": {"agree": 4, "disagree": 0}, "on_each_pair's_order": {"agree": 5, "disagree": 1}, "mean_difference": 1.35, "mean_absolute_difference_as_percent_of_the_mean_size": 20.0, "mean_absolute_difference_in_changes_between_members_as_percent_of_their_mean_size": 24.4}}}, {"quantity": "the mean static electronic polarisability, in Å³", "methods_and_checks": ["ωB97M-V without its VV10 term, in PySCF, with all electrons in x2c-TZVPPall and diffuse functions. The polarisability is the electronic part alone, from the dipole in small static fields. The check that follows covers only the members that are marked as within it. On 16 measured polarisabilities (of hydrides, halides, three metallocenes and OsO4), ωB97M-V is off by a mean of 0.31 Å³ (3.6%), which passes the limit of 6% that was set beforehand, as do its trends."], "members": [{"member": "RuH", "ωB97M-V": 7.02}, {"member": "RuHF", "note": "The triplet of RuHF lies too close to its quintet to be sure of its spin.", "ωB97M-V": 5.68}, {"member": "RuHF2", "ωB97M-V": 5.23}, {"member": "RuHF3", "note": "The methods disagree on the spin of RuHF3: the triplet is lower in PBE0-D3(BJ) and r²SCAN-D4, by up to 0.10 eV. The relaxed RuHF3 is taken as the singlet in every method.", "ωB97M-V": 5.56}]}]}